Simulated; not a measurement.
{"formula": "Cs3TmSc2Te6", "space_group": "C2/m", "property": "band gap", "method": {"name": "HSE06, without phonons or spin–orbit coupling, but for the values that name the coupling", "program": "our DFT code", "known_error": "In our tests on six semiconductors with 4f electrons in the core, HSE06's gap was narrower than the measured one, mostly an edge of absorption, by 0.35 eV on average and by up to 0.6."}, "notes": ["Real 4f levels can lie within the gap, and absorb light below it.", "Coordinates of k are in the reciprocal axes of the conventional cell.", "The remaining notes are on the crystal's structure and ground state.", "Tm is calculated as trivalent, with its 4f electrons held in the core, so their moment and levels are left out. Its PAW file is pslibrary's, regenerated with an added f projector that was set by agreement with VASP.", "Tm's empty 4f level may really lie below the conduction band, and narrow the gap.", "The ground state's values with spin–orbit coupling are our DFT code's without it, plus the changes that VASP finds in r²SCAN, since our DFT code can't add it with our PAW files that hold 4f electrons in the core."], "caution": "The crystal's structure or ground state is in some doubt; see the notes after the results.", "values": {"band_gap_eV": 1.65, "gap_type": "indirect", "valence_top_at": "Γ", "conduction_bottom_at": "zone-boundary point k = (0, 1, 0)", "least_direct_gap_eV": 2.27, "least_direct_gap_at": "Γ", "band_gap_with_spin_orbit_eV": 1.36, "least_direct_gap_with_spin_orbit_eV": 1.98}, "structure": {"cell": {"a": 7.551, "b": 13.077, "c": 9.159, "beta": 105.96}, "sites": [["Cs", "2a", 0, 0, 0], ["Cs", "4g", 0, 0.3364, 0], ["Tm", "2d", 0, 0.5, 0.5], ["Sc", "4h", 0, 0.167, 0.5], ["Te", "4i", 0.2198, 0, 0.6834], ["Te", "8j", 0.2322, 0.3294, 0.6848]], "relaxed_in": "r²SCAN+rVV10", "starting_structure": "a calculated one from the Alexandria database"}, "ground_state": {"method": "r²SCAN+rVV10", "program": "our DFT code", "energy_above_hull_meV_per_atom": 4, "band_gap_eV": 1.2, "band_gap_with_spin_orbit_eV": 0.91, "magnetic_order_without_4f_moments": "none"}, "notes_on_the_results": {"notes": ["The gap with spin–orbit coupling is HSE06's, less the 0.29 eV that the coupling takes from the gap in VASP's r²SCAN on this structure. That is only an estimate, and may be too wide, since VASP's band edges weren't searched for. The least direct gap with it is estimated in the same way. The coupling can't be added in our DFT code, since our PAW files with 4f electrons in the core are only scalar-relativistic.", "The remaining notes are on the crystal's structure and ground state.", "The ground state's band edges weren't searched for again with spin–orbit coupling, so its gap with that may be too wide."]}, "run_times": {"this_property": ["Our DFT code, HSE06 single point with band energies (12 atoms, 36 k-points, bands at 6 k-points): 3.9 min on 32 vCPUs (Intel Xeon)."]}}